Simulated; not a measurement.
{"guest": "F", "face": "TiSi(210)", "about": "F on the face and between the atoms under it. That bears on whether it gathers at the face of a growing film of TiSi, or is buried in it. The face was cut from the crystal with a = 6.52, b = 3.63, c = 4.99 Å, with Si and Ti outermost.", "coverage": "5 F atoms in the cell, or 5.1 on each nm². One goes under the face while the others stay on their sites.", "method": "Plane-wave PAW DFT in VASP 6.6.1, with its usual datasets at 450 eV. rev-vdW-DF2 made the structures, from the proposals of the learned potential PET-MAD. RPBE, BEEF-vdW and r²SCAN+rVV10 are single points on those, with all lengths scaled to each one's own lattice. The face is an ideal one, in a small cell with no other defect, and energies are electronic unless they say otherwise. The slab is Ti40Si40, 10.6 Å thick with its lowest 24 atoms held, in a cell of 0.97 nm² by 24 Å. Its k-mesh is 2×2 shifted for structures and 3×4 shifted for energies, which are extrapolated from a Gaussian smearing of 0.2 eV, and have a dipole correction. The slab's runs have no spin, and each state was tested for a magnet from one start in rev-vdW-DF2. Against rev-vdW-DF2's, lengths are +1.0% in RPBE, +0.1% in BEEF-vdW, -0.2% in r²SCAN+rVV10. A depth is measured from the surface that a ball of radius 4 Å traces as it rolls over the film's nuclei. An atom is on the face where that is negative, shallow down to 2.15 Å, and deep from there to 4.3 Å.", "search": "PET-MAD relaxed 64 layers on the lone atom's sites, and DFT 3 of them. The layer is the lowest whose atoms all stay apart and on the face. The atom that goes under is PET-MAD's most weakly bound, among those whose removal moves no other by over 0.9 Å, if there are any. PET-MAD relaxed 394 starts of that atom, on the face and under it, and found 21 minima that leave the other atoms on their sites. DFT relaxed the lowest few of each zone, and also started in up to three shallow holes where PET-MAD has no minimum. A zone's state is the lowest that ended there. Any structure in which whole planes of the film had slid was set aside, even if lower, since these values are for the unfaulted film. PET-MAD then tried 23 bands between near minima, and 48 pushes of the atom. A top is the highest saddle that DFT converged on the lowest route that was found between two states, and was followed down on both sides. A route may begin at any site on the face whose depth is less than −0.8 Å, since moves along the face are taken to be easier. A lower state or route may exist, and a hop this near the face needn't have the bulk's barrier. Last, as a test, each buried state with a film atom over 0.6 Å off its clean site was shaken at random, by about 0.08 Å an atom, and relaxed again. One such shake can miss an unstable state.", "known_errors": ["Our check against measurements, mostly quoted ones, had only lone atoms in pure metals, with no halogen and only two on a lattice site. It added the interstitials' zero-point energies. For the deepest H's energy against the enthalpy of solution in the bulk, in 14 cases (H), rev-vdW-DF2 was off by a mean 0.11 eV (24% of their mean size), and by 21% in the changes between them, which met our mark. The first figure is 42% in RPBE, 52% in BEEF-vdW and 23% in r²SCAN+rVV10. For the face's state against the deepest, beside the enthalpy of segregation, in 15 cases (C, S, Si and H), rev-vdW-DF2 was off by a mean 0.29 eV (23% of their mean size), and by 56% in the changes between them, which missed our mark. The first figure is 25% in RPBE, 25% in BEEF-vdW and 30% in r²SCAN+rVV10. Those on a lattice site were off by 0.70 eV (50%) and 0.75 eV (79%), against measurements that we had marked beforehand as weak.", "For the barriers against measured ones, most of which are of diffusion in the bulk and were set beside the inner hop's, in 15 cases (C, H, N and O), rev-vdW-DF2 was off by a mean 0.24 eV (18% of their mean size), and by 34% in the changes between them, which missed our mark. The first figure is 17% in RPBE, 19% in BEEF-vdW and 19% in r²SCAN+rVV10.", "In random samples, the differences between a case's states and tops moved by a mean 0.01 eV (1% of their mean size) and at most 0.10 eV, in 174 cases, with two more k-points each way in rev-vdW-DF2. Lone atoms' formation energies then moved by a mean 0.01 eV (1% of their mean size) and at most 0.14 eV, in 171 cases. The Bader charges' grid wasn't tested.", "Our DFT code, a second code with its own datasets, differed on the energies between states and tops by a mean 0.02 eV (1% of their mean size) and at most 0.14 eV, in 122 cases, and in r²SCAN+rVV10 by a mean 0.02 eV (1% of their mean size) and at most 0.15 eV, in 122 cases. It didn't repeat the formation energies.", "On lattice sites, a larger slab moved those differences in rev-vdW-DF2 by a mean 0.11 eV (13% of their mean size) and at most 0.53 eV, in 18 cases, and the formation energies by a mean 0.09 eV (5% of their mean size) and at most 0.59 eV, in 20 cases.", "Between the atoms, a larger slab moved those differences in rev-vdW-DF2 by a mean 0.08 eV (4% of their mean size) and at most 0.37 eV, in 9 cases, and the formation energies by a mean 0.05 eV (4% of their mean size) and at most 0.20 eV, in 9 cases.", "With three times the starts, on the same potential, 1 of 119 states and 1 of 15 tops were new or over 0.05 eV lower."], "states": {"on the face": {"mean_formation_energy_eV": {"from": "HF less ½ H2, in the gas", "rev-vdW-DF2": -1.28, "RPBE": -1.05, "BEEF-vdW": -1.23, "r²SCAN+rVV10": -1.33, "range": "0.28 eV, 23% of their mean size", "signs": "agree"}, "in_rev-vdW-DF2": {"depth_Å": -1.8, "height_over_the_clean_face's_outermost_atoms_Å": 1.36, "nearest_neighbours_Å": {"Ti": [1.8]}, "nearest_other_guest_Å": 3.01, "bader_charge_e": -0.6, "largest_move_of_a_film_atom_Å": 0.41, "strain_energy_of_the_film_without_its_guests_on_the_structures_mesh_eV": 2.44, "wavenumbers_cm-1": "109 150 553", "it_and_its_neighbours_Å": "F 0.00 0.00 1.36; Ti 0.17 0.04 -0.44; F 3.11 0.31 1.72; F 0.86 4.83 1.76; F -2.75 1.15 1.73; F -0.48 -3.28 1.75"}}, "shallow": {"energy_over_that_on_the_face_eV": {"rev-vdW-DF2": 1.71, "RPBE": 1.99, "BEEF-vdW": 1.87, "r²SCAN+rVV10": 1.75, "range": "0.28 eV, 15% of their mean size", "signs": "agree"}, "in_rev-vdW-DF2": {"depth_Å": 1.14, "height_over_the_clean_face's_outermost_atoms_Å": -1.59, "nearest_neighbours_Å": {"Ti": [2.11, 2.16, 2.17, 2.17], "Si": [2.38]}, "nearest_other_guest_Å": 3.82, "bader_charge_e": -0.87, "largest_move_of_a_film_atom_Å": 0.77, "strain_energy_of_the_film_without_its_guests_on_the_structures_mesh_eV": 3.22, "wavenumbers_cm-1": "289 333 365", "it_and_its_neighbours_Å": "F 0.00 0.00 -1.59; Ti 1.23 -0.58 -3.21; Ti 0.80 0.58 0.33; Ti -1.71 0.81 -2.65; Ti -1.11 -1.71 -0.84; Si 0.69 2.07 -2.55; F -4.35 -0.40 1.74; F -2.10 -4.80 1.74; F 0.86 0.50 2.10; F -1.41 4.77 1.83"}}, "deep": {"energy_over_that_on_the_face_eV": {"rev-vdW-DF2": 2.35, "RPBE": 2.56, "BEEF-vdW": 2.52, "r²SCAN+rVV10": 2.46, "range": "0.21 eV, 8% of their mean size", "signs": "agree"}, "in_rev-vdW-DF2": {"depth_Å": 2.74, "height_over_the_clean_face's_outermost_atoms_Å": -3.38, "nearest_neighbours_Å": {"Ti": [2.04, 2.08, 2.11], "Si": [2.11]}, "nearest_other_guest_Å": 5.95, "bader_charge_e": -0.9, "largest_move_of_a_film_atom_Å": 0.86, "strain_energy_of_the_film_without_its_guests_on_the_structures_mesh_eV": 3.75, "wavenumbers_cm-1": "240 392 410", "it_and_its_neighbours_Å": "F 0.00 0.00 -3.38; Ti -0.70 1.90 -3.15; Ti -1.37 -1.33 -2.55; Si 1.47 -0.48 -1.93; Ti 1.13 -0.06 -5.16; F -4.04 -2.38 1.75; F 4.69 1.93 1.76; F 1.25 -1.80 2.15; F -1.19 2.95 1.83"}}}, "barriers": {"rates": "By transition-state theory for one atom, at kT/h over the highest in free energy of the top and the two states, with no tunnelling or count of equivalent paths. Only that atom vibrates, harmonically and as in rev-vdW-DF2, with modes under 50 cm⁻¹ raised to that. At a top it has the two modes across its own motion.", "°C": [200, 300, 400], "from the face to the shallow state": {"route": "PET-MAD's route has 1 saddle. DFT tried the tops of 2 routes.", "inward": {"barrier_eV": {"rev-vdW-DF2": 2.08, "RPBE": 2.32, "BEEF-vdW": 2.22, "r²SCAN+rVV10": 2.18, "range": "0.24 eV, 11% of their mean size"}, "rev-vdW-DF2_zero_point_change_to_the_top_eV": 0.0, "rev-vdW-DF2_prefactor_at_300_°C_per_s": "1.8e+12", "log10_rate_constant_per_s": {"rev-vdW-DF2": [-9.9, -6.0, -3.3], "RPBE": [-12.5, -8.1, -5.1], "BEEF-vdW": [-11.4, -7.3, -4.4], "r²SCAN+rVV10": [-10.9, -6.9, -4.0], "range": [2.6, 2.1, 1.8]}}, "outward": {"barrier_eV": {"rev-vdW-DF2": 0.37, "RPBE": 0.34, "BEEF-vdW": 0.35, "r²SCAN+rVV10": 0.43, "range": "0.09 eV, 24% of their mean size"}, "rev-vdW-DF2_zero_point_change_to_the_top_eV": -0.01, "rev-vdW-DF2_prefactor_at_300_°C_per_s": "5.6e+12", "log10_rate_constant_per_s": {"rev-vdW-DF2": [8.9, 9.6, 10.1], "RPBE": [9.3, 9.9, 10.3], "BEEF-vdW": [9.1, 9.8, 10.2], "r²SCAN+rVV10": [8.2, 9.1, 9.6], "range": [1.1, 0.8, 0.7]}}, "top_in_rev-vdW-DF2": {"depth_Å": 0.4, "height_over_the_clean_face's_outermost_atoms_Å": -1.01, "nearest_neighbours_Å": {"Ti": [1.99, 2.05, 2.15], "Si": [2.42]}, "nearest_other_guest_Å": 3.39, "bader_charge_e": -0.87, "largest_move_of_a_film_atom_Å": 0.78, "strain_energy_of_the_film_without_its_guests_on_the_structures_mesh_eV": 3.58, "wavenumbers_cm-1": "339 427", "it_and_its_neighbours_Å": "F 0.00 0.00 -1.01; Ti -0.54 -1.92 -0.90; Ti 1.49 0.72 0.20; Ti -1.14 0.86 -2.61; Si -1.48 1.19 0.50; F -3.64 -0.45 1.77; F -1.41 -4.72 1.77; F 1.58 0.47 1.95; F -0.83 4.97 1.82"}, "minima_on_its_two_sides_in_rev-vdW-DF2": {"outer": {"is": "on the face", "depth_Å": -1.66, "eV_against_the_top_on_the_structures_mesh": -1.88}, "inner": {"is": "shallow", "depth_Å": 1.12, "eV_against_the_top_on_the_structures_mesh": -0.38}}}, "from the shallow state to the deep state": {"route": "PET-MAD's route has 2 saddles, of which DFT tried the highest 1. DFT tried the tops of 2 routes.", "inward": {"barrier_eV": {"rev-vdW-DF2": 1.52, "RPBE": 1.39, "BEEF-vdW": 1.52, "r²SCAN+rVV10": 1.69, "range": "0.30 eV, 20% of their mean size"}, "rev-vdW-DF2_zero_point_change_to_the_top_eV": -0.02, "rev-vdW-DF2_prefactor_at_300_°C_per_s": "6.8e+12", "log10_rate_constant_per_s": {"rev-vdW-DF2": [-3.2, -0.4, 1.6], "RPBE": [-1.8, 0.8, 2.6], "BEEF-vdW": [-3.2, -0.4, 1.6], "r²SCAN+rVV10": [-5.0, -1.9, 0.3], "range": [3.2, 2.7, 2.3]}}, "outward": {"barrier_eV": {"rev-vdW-DF2": 0.88, "RPBE": 0.82, "BEEF-vdW": 0.87, "r²SCAN+rVV10": 0.98, "range": "0.16 eV, 18% of their mean size"}, "rev-vdW-DF2_zero_point_change_to_the_top_eV": -0.02, "rev-vdW-DF2_prefactor_at_300_°C_per_s": "7.0e+12", "log10_rate_constant_per_s": {"rev-vdW-DF2": [3.6, 5.3, 6.4], "RPBE": [4.3, 5.9, 6.9], "BEEF-vdW": [3.8, 5.4, 6.5], "r²SCAN+rVV10": [2.6, 4.4, 5.7], "range": [1.7, 1.5, 1.2]}}, "top_in_rev-vdW-DF2": {"depth_Å": 1.98, "height_over_the_clean_face's_outermost_atoms_Å": -2.15, "nearest_neighbours_Å": {"Ti": [1.97, 2.03], "Si": [2.16, 2.41]}, "nearest_other_guest_Å": 5.02, "bader_charge_e": -0.89, "largest_move_of_a_film_atom_Å": 0.91, "strain_energy_of_the_film_without_its_guests_on_the_structures_mesh_eV": 4.47, "wavenumbers_cm-1": "259 417", "it_and_its_neighbours_Å": "F 0.00 0.00 -2.15; Ti -0.16 1.58 -3.32; Ti -0.83 -1.79 -2.67; Si 1.98 -0.86 -2.04; Si 0.09 0.21 0.24; F -3.48 -2.80 1.77; F 5.21 1.52 1.76; F 1.84 -2.28 2.11; F -0.74 2.82 1.93"}, "minima_on_its_two_sides_in_rev-vdW-DF2": {"outer": {"is": "shallow", "depth_Å": 1.08, "eV_against_the_top_on_the_structures_mesh": -1.33}, "inner": {"is": "deep", "depth_Å": 2.74, "eV_against_the_top_on_the_structures_mesh": -0.85}}}}, "run_times": ["rev-vdW-DF2 single points on a crystal at several volumes in VASP (8 atoms): 549 s on 16 vCPUs (Intel Xeon).", "RPBE single points on a crystal at several volumes in VASP (8 atoms): 211 s on 16 vCPUs (Intel Xeon).", "BEEF-vdW single points on a crystal at several volumes in VASP (8 atoms): 566 s on 16 vCPUs (Intel Xeon).", "r²SCAN+rVV10 single points on a crystal at several volumes in VASP (8 atoms): 863 s on 16 vCPUs (AMD EPYC).", "a search with the learned potential PET-MAD, 9 runs (80 to 85 atoms): 14 to 1,429 s each on 16 vCPUs (AMD EPYC, Intel Xeon).", "rev-vdW-DF2 relaxation of a slab in VASP, with the learned potential PET-MAD choosing the steps, 20 runs (80 to 85 atoms): 690 to 4,445 s each on 16 vCPUs (AMD EPYC, Intel Xeon).", "rev-vdW-DF2 single point on a slab in VASP, with Bader's charges by critic2, 10 runs (80 to 85 atoms): 1,023 to 8,525 s each on 16 vCPUs (AMD EPYC, Intel Xeon).", "RPBE, BEEF-vdW and r²SCAN+rVV10 single points on a slab in VASP, 6 runs (80 to 85 atoms): 5,085 to 9,892 s each on 16 vCPUs (AMD EPYC, Intel Xeon).", "rev-vdW-DF2 test for spin in VASP (80 atoms): 1,394 s on 16 vCPUs (AMD EPYC).", "rev-vdW-DF2 test for spin, force constants of a guest, and single point without it in VASP, 5 runs (85 atoms): 3,141 to 6,726 s each on 16 vCPUs (AMD EPYC, Intel Xeon).", "rev-vdW-DF2 search for a saddle in VASP, with the learned potential PET-MAD choosing the steps, 4 runs (85 atoms): 1,393 to 4,281 s each on 16 vCPUs (AMD EPYC).", "rev-vdW-DF2 relaxations from a saddle's two sides in VASP, with the learned potential PET-MAD choosing the steps, 2 runs (85 atoms): 4,422 to 6,894 s each on 16 vCPUs (AMD EPYC).", "rev-vdW-DF2 band between two minima in VASP, with the learned potential PET-MAD choosing the steps (85 atoms): 15,086 s on 32 vCPUs (AMD EPYC).", "rev-vdW-DF2 relaxation of a molecule, and its single points in four functionals, in VASP, 2 runs (2 atoms): 132 to 278 s each on 16 vCPUs (AMD EPYC, Intel Xeon)."]}